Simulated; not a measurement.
{"formula": "LiScVCl6", "space_group": "P-31c", "property": "orbital make-up of the electronic states", "method": {"name": "r²SCAN+U (U = 1 eV on V), with Löwdin's projections of the states", "program": "our DFT code", "known_error": "In our tests on eleven compounds of Cr to Ni, VASP's U, which acts on other orbitals than our DFT code's, gave the d states 1 to 9 points more of the valence edge, in one made the lowest empty state another band's, and moved the d states' centre up by up to 0.4 eV and the anion's p down by up to 0.6 in the five where those were compared, while another choice of orbitals often changes a share by 10 to 60% of itself."}, "notes": ["Our DFT code projects the states on free atoms' orbitals, made orthogonal by Löwdin's method, and our own script averages over energy, so counts and shares are approximate.", "A shell's centre is the mean energy of the middle 80% of its filled states, over all its element's atoms, and its marks are the means around their 10% and 90% points. Its count includes its share of the bonds, so a formally empty shell has one too.", "Energies are from the valence-band top, and states are counted down to −17 eV. A shell may have gaps between its marks, so its centre is a mean and needn't be a level. Weight in a distant band can pull a mark far out, and the centre too.", "The U lowers the filled states of the shell that it acts on and raises the empty ones, so these figures depend on its size.", "The shares of the highest filled and the lowest empty state are means over any states that are degenerate with them. Those within 0.3 eV can differ, since a flatter band nearby can outweigh that state.", "The rest of the states lies in shells that aren't named, such as most elements' outer s, or in no orbital, as between the atoms. Most metals' empty p shells aren't projected on, so their neighbours' counts and shares take in part of that weight.", "The d shell of Sc is wide enough to take in part of the neighbours' states, so its weight in the filled states can be too high.", "The remaining notes are on the crystal's structure and ground state.", "In our tests on five chlorides and bromides, the gap in r²SCAN with a U was up to 1.5 eV too narrow.", "r²SCAN+U can choose the wrong magnetic order, or give one to a crystal that really has none."], "caution": "The crystal's structure or ground state is in some doubt; see the notes after the results.", "structure": {"cell": {"a": 6.276, "c": 11.693}, "sites": [["Li", "2b", 0, 0, 0], ["Sc", "2c", "1/3", "2/3", 0.25], ["V", "2d", "2/3", "1/3", 0.25], ["Cl", "12i", -0.0004, 0.3447, 0.6292]], "relaxed_in": "r²SCAN+U (U = 1 eV on V)", "starting_structure": "a calculated one from the Alexandria database"}, "values": {"filled_shells": {"Sc 3d": {"electrons_per_atom": 1.5, "centre_eV": null, "lower_mark_eV": null, "upper_mark_eV": -2.9}, "V 3d": {"electrons_per_atom": 3.6, "centre_eV": -0.88, "lower_mark_eV": -4.2, "upper_mark_eV": 0.0}, "Cl 3p": {"electrons_per_atom": 5.5, "centre_eV": -3.59, "lower_mark_eV": -4.9, "upper_mark_eV": -2.4}}, "shares_within_0.3_eV_of_the_valence_band_top_percent": {"V 3d": 86, "Cl 3p": 12, "Sc 3d": 1, "the rest": 1}, "shares_within_0.3_eV_of_the_conduction_band_bottom_percent": {"Sc 3d": 86, "Cl 3p": 8, "V 3d": 2, "the rest": 3}, "shares_of_the_highest_filled_state_percent": {"V 3d": 82, "Cl 3p": 16, "Sc 3d": 1, "the rest": 1}, "shares_of_the_lowest_empty_state_percent": {"Sc 3d": 84, "Cl 3p": 8, "V 3d": 3, "the rest": 5}, "other_spins_edge_below_the_valence_band_top_eV": 2.03, "other_spins_edge_above_the_conduction_band_bottom_eV": 0.07, "top_and_bottom_have_opposite_spins": true}, "ground_state": {"method": "r²SCAN+U", "program": "our DFT code", "energy_above_hull_meV_per_atom": 13, "magnetic_order": "ferromagnetic", "kind_of_order_is_decided_in_this_method": false}, "notes_on_the_results": {"notes": ["Part of Sc 3d lies far down, among the s bands, which pull its lower mark down to −12.7 eV, and can pull its centre too, which comes out at −4.59 eV, so neither is given as a value.", "The remaining notes are on the crystal's structure and ground state.", "The magnetic order is undecided, since the lowest states are too close to rank with confidence."]}, "run_times": {"this_property": ["Our DFT code, r²SCAN+U single point with density of states (18 atoms, 75 k-points, 500-point k-mesh for the density of states, spin-polarised): 19 s on 16 vCPUs (AMD EPYC)."]}}